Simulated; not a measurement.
{"material": "amorphous Al₇₇Y₁₂K₁₁ oxide", "nominal_atomic_percent": {"Al": 32.22, "K": 4.6, "O": 58.16, "Y": 5.02}, "how_its_cells_were_made": "The learned potential PET-MAD-S 1.6 cooled 6 melts of about 100 atoms (starting temperature 3100 to 3900 K) at 68 to 86 K/ps, with its pressure corrected to DFT's, to 45% of their starting temperature, and then to 300 K in a few ps. VASP, in r²SCAN+rVV10 without spin, then relaxed each glass's atoms and volume at 0 K. Springs kept the hot anions from pairing. So fast a quench leaves more disorder than a real glass has, and the composition may really crystallise or unmix.", "cell": "Number 3 of 6. One cell's values scatter about the glass's.", "atoms_in_the_cell": {"Al": 32, "K": 5, "O": 58, "Y": 5}, "structure": {"method": "A learned potential's quench, last relaxed in r²SCAN+rVV10 by our DFT code.", "cubic_cell_side_angstrom": 10.774, "positions_angstrom": {"Al": [[2.99, 6.65, 6.06], [9.08, 0.24, 4.64], [5.04, 1.16, 6.32], [2.44, 1.96, 7.38], [3.51, 2.8, 10.64], [8.11, 1.56, 7.49], [5.97, 0.75, 0.71], [4.52, 7.73, 8.85], [10.56, 2.39, 6.57], [6.63, 8.29, 1.21], [8.48, 7.88, 3.97], [7.3, 6.24, 9.76], [3.97, 9.58, 7.02], [7.99, 3.17, 10.77], [6.6, 3.5, 5.73], [8.79, 4.74, 8.04], [3.16, 9.14, 4.27], [9.65, 8.72, 0.99], [3.59, 0.3, 9.35], [1.13, 4.75, 6.37], [4.41, 1.45, 3.37], [0.33, 9.55, 2.99], [1.61, 4.7, 1.02], [8.59, 0.04, 10.09], [4.12, 5.98, 0.39], [0.47, 10.38, 10.35], [10.16, 7.47, 9.52], [1.91, 6.14, 8.93], [7.33, 2.46, 2.92], [3.71, 3.66, 4.91], [0.83, 10.2, 6.04], [10.56, 7.33, 6.64]], "K": [[5.04, 4.43, 8.11], [7.54, 8.7, 7.21], [0.74, 2.33, 3.01], [3.28, 9.05, 1.02], [5.82, 5.8, 3.17]], "O": [[10.27, 5.37, 7.06], [3.61, 7.43, 4.53], [10.17, 0.97, 10.15], [9.33, 2.89, 7.98], [2.77, 2.2, 9.13], [5.2, 4.44, 5.33], [9.75, 8.45, 2.81], [10.37, 7.16, 0.46], [7.68, 6.9, 0.55], [0.07, 10.65, 4.35], [1.15, 6.78, 5.63], [8.21, 0.96, 3.29], [8.15, 9.56, 4.8], [0.99, 1.02, 6.78], [5.8, 1.65, 2.24], [5.58, 1.6, 4.68], [1.25, 5.01, 10.08], [2.52, 5.5, 7.42], [3.97, 10.49, 3.45], [6.47, 2.14, 6.99], [7.62, 3.65, 1.65], [8.5, 6.13, 3.32], [2.52, 4.94, 5.02], [2.53, 9.69, 5.83], [0.26, 9.97, 1.3], [1.79, 8.69, 3.23], [5.31, 10.14, 6.01], [7.45, 1.44, 10.74], [4.45, 9.48, 8.93], [5.78, 9.91, 1.31], [5.18, 7.24, 0.91], [10.56, 9.09, 6.73], [7.64, 4.61, 6.69], [7.62, 3.45, 4.32], [9.15, 1.31, 6.04], [0.68, 7.26, 8.4], [6.94, 8.21, 3.0], [6.0, 6.88, 8.87], [1.99, 2.98, 0.76], [2.86, 5.81, 1.62], [3.34, 2.77, 3.45], [4.49, 1.24, 10.63], [3.64, 2.5, 6.23], [10.02, 9.22, 9.8], [2.09, 10.44, 9.91], [8.82, 6.51, 8.83], [7.52, 4.44, 9.53], [0.05, 3.58, 5.26], [3.71, 0.55, 7.57], [9.67, 3.7, 0.05], [0.46, 4.99, 2.32], [9.13, 7.18, 5.53], [7.98, 0.16, 8.47], [8.14, 9.55, 0.58], [3.31, 6.83, 9.77], [4.39, 4.3, 10.67], [3.88, 7.77, 7.17], [1.15, 3.28, 7.48]], "Y": [[0.47, 2.86, 9.67], [9.22, 5.47, 1.45], [9.09, 5.0, 5.04], [1.75, 6.43, 3.44], [6.36, 10.2, 3.68]]}}, "density": {"method": "The volume that VASP's r²SCAN+rVV10 gave after the learned potential's quench.", "known_error": "It was 4% from the measured density (root mean square) in 45 oxide glasses and dense films.", "g_per_cm3": 3.23}, "thermal_conductivity": {"method": "Calculated by the harmonic theory of Allen and Feldman, in r²SCAN+rVV10 without spin, by our plane-wave PAW DFT code. That relaxed the cell's atoms again at its volume, to 0.003 eV/Å, and found its force constants by perturbation theory, at 500 eV and Γ. They were interpolated to 4×4×4 wavevectors, with the long-ranged forces of the Born charges. A mode's diffusivity sums its couplings to the others by the heat flux, and we gave that sum's delta function a Gaussian's standard deviation of 1.4 meV, which is four spacings of the lower half of the modes. The modes have Bose–Einstein statistics, and the structure is frozen at every temperature. Anharmonicity, the long free paths of sound waves, any electrons' heat and a film's interfaces are left out.", "known_error": "It usually reads low, and it failed its check on films. For about 55 bulk oxide glasses at room temperature, it gave a median 0.8 of the measured value, and 0.65 to 1.1 for eight in ten. About a quarter of those were measured as diffusivities, which we multiplied by our own heat capacities. For 19 oxide and nitride films the median was 0.8 too, but that range was 0.5 to 1.6, and it predicted the changes between one laboratory's films no better than assuming none. In–Zn and In–Ga–Zn oxides read 0.45 to 0.75, and no oxide of Hf or Zr could be checked. Other temperatures are nearly unchecked, and the cold values can be much lower still, as Si₃N₄'s was at 100 K.", "at_300_k_w_per_m_k": 1.06, "along_x_y_and_z_at_300_k_w_per_m_k": [1.06, 1.13, 0.983], "by_temperature_w_per_m_k": {"100 K": 0.446, "150 K": 0.67, "200 K": 0.84, "250 K": 0.965, "300 K": 1.06, "400 K": 1.18, "500 K": 1.24, "600 K": 1.28}}, "dielectric_response": {"method": "Perturbation theory in r²SCAN+rVV10 by our DFT code, on a shifted 2×2×2 mesh, with the ions' part from the harmonic modes at Γ. One soft mode can dominate that part in a cell.", "known_error": "These weren't themselves checked against measurements. In 356 oxide cells both constants were a median 2% above those of a method in VASP, whose static constant erred by about 25% against measured oxides. That one was 1.6 to 1.8 times too high for five of nine films with much La or Zr, and only 0.4 to 0.6 of the four highest measured constants, those of Nb₂O₅, SrTa₂O₆, LaLuO₃ and a bismuth borate.", "electronic_dielectric_constant": 2.8, "static_dielectric_constant": 7.71, "mean_born_charges_e": {"Al": 2.65, "K": 1.2, "O": -1.87, "Y": 3.48}}, "run_times": ["r²SCAN+rVV10 relaxation, perturbation theory with a field and Allen–Feldman sums in our DFT code (100 atoms): 411 s on 16 vCPUs (AMD EPYC)."]}